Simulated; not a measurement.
{"formula": "HgSnGeO5", "space_group": "C2/c", "property": "orbital make-up of the electronic states", "method": {"name": "r²SCAN, with Löwdin's projections of the states", "program": "our DFT code", "known_error": "In our tests on 61 crystals, our DFT code and VASP agreed within 0.05 eV on a centre and 1 point on a share nine times in ten, but another choice of orbitals often changes a share by 10 to 60% of itself, and typically moves a centre by 0.1 eV, or by 0.3 for an early metal's d and 0.7 for a metal's p."}, "notes": ["Our DFT code projects the states on free atoms' orbitals, made orthogonal by Löwdin's method, and our own script averages over energy, so counts and shares are approximate.", "A shell's centre is the mean energy of the middle 80% of its filled states, over all its element's atoms, and its marks are the means around their 10% and 90% points. Its count includes its share of the bonds, so a formally empty shell has one too.", "What a shell has below the lowest energy that is counted, as in the 2s bands of N, O and F, is left out, so its count can be short.", "Energies are from the valence-band top, and states are counted down to −12 eV, or −17 for Hg 5d, Sn 5s and Ge 4s. A shell may have gaps between its marks, so its centre is a mean and needn't be a level. Weight in a distant band can pull a mark far out, and the centre too.", "The shares of the highest filled and the lowest empty state are means over any states that are degenerate with them. Those within 0.3 eV can differ, since a flatter band nearby can outweigh that state.", "These states are calculated without spin–orbit coupling, which would split Hg 5d and Sn 5p.", "The remaining notes are on the crystal's structure and ground state.", "The gap of an oxide of Zn, Cd, In or tetravalent Sn in r²SCAN is often half the real one."], "caution": "Some of these results are doubtful; see the notes after them.", "values": {"filled_shells": {"Hg 5d": {"electrons_per_atom": 9.9, "centre_eV": -4.55, "lower_mark_eV": -5.5, "upper_mark_eV": -2.2}, "Sn 5s": {"electrons_per_atom": 0.6, "centre_eV": -6.72, "lower_mark_eV": -8.2, "upper_mark_eV": -4.0}, "Sn 5p": {"electrons_per_atom": 0.9, "centre_eV": -4.06, "lower_mark_eV": -6.4, "upper_mark_eV": -1.7}, "Ge 4s": {"electrons_per_atom": 0.5, "centre_eV": -7.15, "lower_mark_eV": -8.2, "upper_mark_eV": -4.8}, "Ge 4p": {"electrons_per_atom": 1.0, "centre_eV": -3.98, "lower_mark_eV": -5.8, "upper_mark_eV": -1.9}, "O 2p": {"electrons_per_atom": 5.1, "centre_eV": -2.39, "lower_mark_eV": -5.8, "upper_mark_eV": -0.5}}, "shares_within_0.3_eV_of_the_valence_band_top_percent": {"O 2p": 87, "Hg 5d": 11, "the rest": 2}, "shares_within_0.3_eV_of_the_conduction_band_bottom_percent": {"O 2p": 16, "Sn 5s": 15, "Ge 4s": 9, "Hg 5d": 3, "Sn 5p": 1, "the rest": 56}, "shares_of_the_highest_filled_state_percent": {"O 2p": 86, "Hg 5d": 12, "the rest": 2}, "shares_of_the_lowest_empty_state_percent": {"Sn 5s": 16, "O 2p": 13, "Ge 4s": 10, "Hg 5d": 4, "the rest": 57}}, "structure": {"cell": {"a": 7.115, "b": 8.881, "c": 7.522, "beta": 115.77}, "sites": [["Hg", "4e", 0, 0.3274, 0.25], ["Sn", "4a", 0, 0, 0], ["Ge", "4e", 0, 0.6762, 0.25], ["O", "4e", 0, 0.0856, 0.25], ["O", "8f", 0.0923, 0.2127, 0.6135], ["O", "8f", 0.185, 0.4538, 0.9059]], "relaxed_in": "r²SCAN", "starting_structure": "a calculated one from the Alexandria database"}, "ground_state": {"method": "r²SCAN", "program": "our DFT code", "energy_above_hull_meV_per_atom": 14, "magnetic_order": "none"}, "notes_on_the_results": {"notes": ["The rest of the states lies in shells that aren't named, such as most elements' outer s, or in no orbital, as between the atoms. At the conduction-band bottom it is so large that the named shells are a poor description. Most metals' empty p shells aren't projected on, so their neighbours' counts and shares take in part of that weight."]}, "run_times": {"this_property": ["Our DFT code, r²SCAN single point with density of states (16 atoms, 100 k-points, 968-point k-mesh for the density of states): 37 s on 16 vCPUs (Intel Xeon)."]}}